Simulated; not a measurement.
{"formula": "VCoRhZn", "space_group": "P4mm", "property": "altermagnetism and spin splitting", "method": {"name": "r²SCAN", "program": "dft", "known_error": "Its classing of a given order agreed with a second analysis for all 137 antiferromagnets in our tests, so it is as sure as the calculated order and structure."}, "notes": ["In the calculated order, spins are opposed in half of the Co–Co pairs at 2.93 Å and in all at 4.15 Å. The real crystal's pattern can be another.", "The remaining notes are on the crystal's structure and ground state.", "r²SCAN puts the magnetic metals Cr, Fe and Co too low in energy beside many of their compounds, so one that has been made can seem unstable, most of all where that element is among its competing phases.", "r²SCAN can give a metal moments that are too large, or that the real one lacks, and can choose the wrong order."], "caution": "The crystal's structure or ground state is in some doubt; see the notes after the results.", "structure": {"cell": {"a": 2.935, "c": 5.902}, "sites": [["V", "1a", 0, 0, 0], ["Co", "1b", 0.5, 0.5, 0.2307], ["Rh", "1b", 0.5, 0.5, 0.7516], ["Zn", "1a", 0, 0, 0.4745]], "relaxed_in": "r²SCAN", "starting_structure": "a calculated one from the Alexandria database"}, "values": {"is_altermagnet": false, "largest_spin_moment_within_a_sphere_μB": 1.53}, "ground_state": {"method": "r²SCAN", "program": "dft", "energy_above_hull_meV_per_atom": 37, "magnetic_order": "antiferromagnetic"}, "notes_on_the_results": {"notes": ["It isn't an altermagnet, since a translation takes one spin's atoms to the other's, which makes the two spins' bands the same at every k-point. None of the orders that were searched is one.", "The remaining notes are on the crystal's structure and ground state.", "In its magnetic order, a distortion strains the crystal by up to 0.3%, which is averaged out in the structure that is given."]}}